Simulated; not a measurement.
{"formula": "Hf3Co2RhGa3", "space_group": "P-62m", "property": "plasma frequency and Fermi velocity", "method": {"name": "r²SCAN", "program": "The DFT code and BoltzTraP2 26.3.1", "known_error": "In our tests on 28 metals, its plasma frequencies missed the measured ones by 13% in the median and were mostly too high, most of all in the magnets Fe and FeSn, at 1.7 and 2.6 times the measured."}, "notes": ["BoltzTraP2 interpolated the bands from 198 irreducible k-points. The sums over the Fermi surface are at 300 K, without spin–orbit coupling. The plasma frequency is Drude's, unscreened. All electrons are taken to have one mean free path λ, which isn't calculated. Correlations that make electrons heavier are left out.", "These are the figures of the magnetic order that is given, and can change much with that order.", "The remaining notes are on the crystal's structure and ground state.", "r²SCAN puts the magnetic metals Cr, Fe and Co too low in energy beside many of their compounds, so one that has been made can seem unstable, most of all where that element is among its competing phases.", "r²SCAN can give a metal moments that are too large, or that the real one lacks, and can choose the wrong order."], "values": {"plasma_frequency_eV": 2.82, "rms_fermi_velocity_1e5_m_per_s": 2.76, "resistivity_times_mean_free_path_1e-16_ohm_m2": 18.2, "lowest_plasma_frequency_eV": 2.4, "highest_plasma_frequency_eV": 3.51, "resistivity_times_mean_free_path_along_best_axis_1e-16_ohm_m2": 12.0, "resistivity_times_mean_free_path_along_worst_axis_1e-16_ohm_m2": 24.5}, "structure": {"cell": {"a": 7.038, "c": 3.276}, "sites": [["Hf", "3f", 0.3992, 0, 0], ["Co", "2d", "1/3", "2/3", 0.5], ["Rh", "1a", 0, 0, 0], ["Ga", "3g", 0.722, 0, 0.5]], "relaxed_in": "r²SCAN", "starting_structure": "a calculated one from the Open Quantum Materials Database"}, "ground_state": {"method": "r²SCAN", "program": "dft", "energy_above_hull_meV_per_atom": 5, "magnetic_order": "antiferromagnetic"}, "notes_on_the_results": {"notes": ["The plasma frequency is 2.40 eV in the ab plane and 3.51 along c, with a root mean square of 2.82. On their own k-mesh, these sums have 0.62 states per eV and atom at the Fermi level.", "The resistivity times λ is 24.5 × 10⁻¹⁶ Ω m² in the ab plane and 12.0 along c, with a harmonic mean of 18.2."]}, "run_times": {"this_property": ["r²SCAN single point with band energies, 3 runs (9 atoms, 735 k-points, spin-polarised): from 26 s (bands at 72 k-points) to 64 s (bands at 320 k-points) on 16 vCPUs, summing to 2.0 min.", "BoltzTraP2, band interpolation and Boltzmann transport, 2 runs (9 atoms): 5 s (10 bands, 198 irreducible k-points) and 6 s (8 bands, 72 irreducible k-points) on 4 vCPUs (AMD EPYC).", "Together these used 33 vCPU-minutes."]}}